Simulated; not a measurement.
{"formula": "Mn(SO4)F", "space_group": "C2/c", "property": "band gap and magnetic moments under pressure", "method": {"name": "r²SCAN+U (U = 1.7 eV on Mn), from cells of slightly less and more volume with the shape and atoms relaxed, at 0 K", "program": "dft", "known_error": "In our tests of r²SCAN on nine mostly stiff crystals without moments, the gap's dE/d ln V was on average 1.0 eV from the measured one and its dE/dP 7 meV per GPa, though a soft crystal's error per GPa can be many times that, and those tests say nothing of a magnet's slopes."}, "notes": ["The remaining notes are on the crystal's structure and ground state.", "In our tests on oxides, the gap in r²SCAN with a U missed measured ones by 0.5 eV on average, and was about as often too wide as too narrow.", "r²SCAN+U can choose the wrong magnetic order, or give one to a crystal that really has none."], "caution": "Some of these results are doubtful; see the notes after them.", "values": {"gap_slope_with_pressure_meV_per_GPa": 17.6, "gap_slope_with_log_volume_eV": -0.91, "least_direct_gap_slope_with_log_volume_eV": -0.91, "log_moment_slope_with_log_volume": 0.07, "hydrostatic_bulk_modulus_GPa": 51.6}, "structure": {"cell": {"a": 7.156, "b": 7.35, "c": 7.096, "beta": 117.62}, "sites": [["Mn", "4c", 0.25, 0.25, 0], ["S", "4e", 0, 0.1359, 0.25], ["O", "8f", 0.1, 0.2652, 0.1608], ["O", "8f", 0.1603, 0.0266, 0.4196], ["F", "4e", 0, 0.6753, 0.25]], "relaxed_in": "r²SCAN+U (U = 1.7 eV on Mn)", "starting_structure": "a calculated one, made by putting other elements into a structure from the Materials Project or the Crystallography Open Database and relaxing it with the learned potential PET-OMat"}, "ground_state": {"method": "r²SCAN+U", "program": "dft", "energy_above_hull_meV_per_atom": 16, "band_gap_eV": 0.24, "magnetic_order": "antiferromagnetic"}, "notes_on_the_results": {"notes": ["With 1% less and more volume (steps of 0.01 in ln V), and the shape and atoms relaxed, in the same magnetic order, the pressure changes by +0.53 and −0.50 GPa, which is a bulk modulus of 51.6 GPa. Each 1% of volume changes a by 0.04%, b by 0.75% and c by 0.16%, and the angles too.", "The r²SCAN+U gap changes by +8 meV when squeezed and by −10 meV when stretched, so dE/d ln V is −0.91 eV and dE/dP is 17.6 meV per GPa.", "The gap stays direct, so the least direct gap has nearly the same slope.", "The integral of the spin density's size, which is 0.59 μB per atom, changes by −0.07% when squeezed and by +0.08% when stretched, so d ln m/d ln V is 0.07.", "Its elastic constants didn't settle whether the structure is mechanically stable, and these results are for it with its symmetry kept.", "A slope of under 1 eV in the volume is within the method's error, so even its sign is unsure.", "The remaining notes are on the crystal's structure and ground state.", "The crystal lies 16 meV per atom above another structure of this formula, one built by analogy with a form of FeSO₄F, in space group P-1.", "In rougher runs, whose k-points may differ, another magnetic order has nearly the lowest one's energy, and a gap in r²SCAN+U that is about 0.4 eV wider."]}, "run_times": {"this_property": ["r²SCAN+U relaxation in a fixed cell, 7 runs (28 atoms, 120 k-points, spin-polarised): from 25 s (1 step) to 69 s (6 steps) on 16 vCPUs (AMD EPYC), summing to 5.4 min.", "r²SCAN+U single point with band energies, 3 runs (28 atoms, 120 k-points, spin-polarised): from 36 s (bands at 120 k-points) to 57 s (bands at 147 k-points) on 16 vCPUs (AMD EPYC), summing to 2.2 min.", "Together these used 2.0 vCPU-hours."]}}